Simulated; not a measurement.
{"material": "amorphous Si₁O₁.₄₅N₀.₃₆ on Ge", "family": "amorphous insulators on silicon, germanium and other cubic channels", "design": {"channel": "Ge", "host": "Si", "guest": null, "share": 0.1, "nitrogen": 0.2}, "what": "one periodic stack of amorphous Si₁O₁.₄₅N₀.₃₆ and Ge(001), with two interfaces", "formula": "Ge88N22O87Si52", "method": "A stack is periodic, with two abrupt interfaces on Ge(001), and has no native oxide, interlayer, hydrogen or fixed charge. The insulator has just enough extra anions to take the electrons of the faces' cut bonds. The insulator was melted and quenched between the faces by the learned potential PET-MAD, with every mass set to 25 u, under restraints that keep the channel whole, its back bonds free of anions, the anions apart and the film unpolarised. Then r²SCAN relaxed it for up to about eight steps at one k-point, with the channel's inner planes held, and lined up the two sides by the potentials at their atoms. The insulator's edges are medians over 6 cells of the glass alone, which PET-MAD quenched and r²SCAN relaxed. They are from PBE0 with 1/ε∞ of exact exchange, in one snapshot of PET-MAD's zero-point and 300 K vibrations. The channel's edges are HSE06's at r²SCAN's lattice, with the valence edge raised as spin–orbit coupling raises r²SCAN's. The code is our DFT code, but for the channel's lattice and spin–orbit shift and the glass's ε∞, which are VASP's.", "check_against_measurements": {"summary": "This method failed its check, against internal photoemission from one group on 12 channels and photoemission from seven groups on silicon. Between channels, a change in the insulator's conduction edge over the channel's valence edge was 0.68 eV off (root mean square), where 0.5 was allowed and predicting no change gives 0.70. A change of insulator was 0.69 eV off for electrons, against 0.64, and 0.87 for holes, against 0.92. Without silica, both were about twice as far off as predicting no change. Against internal photoemission, the conduction edges of insulators other than silica lay 0.5 eV too low on silicon, on average, and 0.5 eV too high on germanium. Barriers for holes were 0.7 eV too high on average, and Al₂O₃'s and HfO₂'s on silicon 0.9 to 2.3 eV too high. Nine of the alloy channels weren't compared, SiGe among them. The channel's gap, which the barrier for electrons subtracts, is unchecked, as are the density, the permittivity and the bonds.", "properties": {}}, "caveats": ["The potential feels no long-range field, and it sets where the ions near the interface end up, and so the interface's dipole. Melting eight pairs again in r²SCAN moved their mean barriers by up to 0.7 eV, and the standard errors leave that out.", "A stack has a gap if r²SCAN gives it over 0.3 eV at its one k-point. The others are averaged in, and the mean is unsound if they are the majority.", "By our own rule, a cell is partly crystallised if its cations' strongest Bragg peak is over half a perfect crystal's. Glassy ones have 0.15 to 0.4 of it, and some lie between.", "The hybrid's gaps of these glasses can miss those of real films by about 2 eV either way. Silica's is 9.9 eV against a measured 8.9 (Afanas'ev and Stesmans, 2000)."], "this_stack": {"electron_barrier_ev": null, "hole_barrier_ev": null, "r2scan_gap_at_one_k_point_ev": 0.049}, "mean_of_all_stacks": {"electron_barrier_ev": null, "hole_barrier_ev": null, "percent_with_a_gap": 10.0}, "partly_crystallised": false, "strongest_bragg_peak_of_the_cations": 0.23, "mean_atom_of_the_channel_faces": {"bonds_to_insulator_anions": 1.75, "bonds_to_insulator_cations": 0.188, "bonds_along_the_face": 0.25, "share_with_under_four_bonds": 0.062}, "largest_force_left_ev_angstrom": 0.115, "quench_ps": 13.8, "structure_from_learned_potential": {"lattice_angstrom": [[11.361, 0.0, 0.0], [0.0, 11.361, 0.0], [0.0, 0.0, 32.621]], "sites_fractional": [["Ge", 0.9822, 0.0021, 0.4384], ["Ge", 0.2881, 0.2837, 0.441], ["Ge", 0.0529, 0.5625, 0.4294], ["Ge", 0.2019, 0.7215, 0.4267], ["Ge", 0.4919, 0.9841, 0.4355], ["Ge", 0.6982, 0.2052, 0.4351], ["Ge", 0.4366, 0.5284, 0.4472], ["Ge", 0.7774, 0.786, 0.4311], ["Ge", 0.1335, 0.3823, 0.3966], ["Ge", 0.3883, 0.139, 0.3938], ["Ge", 0.1252, 0.8944, 0.3929], ["Ge", 0.3624, 0.631, 0.3872], ["Ge", 0.6641, 0.4113, 0.4158], ["Ge", 0.8704, 0.1388, 0.3932], ["Ge", 0.6298, 0.8844, 0.3895], ["Ge", 0.8838, 0.6362, 0.3907], ["Ge", 0.0057, 0.256, 0.3511], ["Ge", 0.2586, 0.0112, 0.3502], ["Ge", 0.0062, 0.763, 0.3476], ["Ge", 0.2482, 0.496, 0.3464], ["Ge", 0.518, 0.2712, 0.3534], ["Ge", 0.757, 0.0072, 0.3472], ["Ge", 0.5042, 0.7528, 0.3489], ["Ge", 0.7525, 0.506, 0.3521], ["Ge", 0.125, 0.125, 0.3047], ["Ge", 0.375, 0.375, 0.3047], ["Ge", 0.125, 0.625, 0.3047], ["Ge", 0.375, 0.875, 0.3047], ["Ge", 0.625, 0.125, 0.3047], ["Ge", 0.875, 0.375, 0.3047], ["Ge", 0.625, 0.625, 0.3047], ["Ge", 0.875, 0.875, 0.3047], ["Ge", 0.0, 0.0, 0.2612], ["Ge", 0.25, 0.25, 0.2612], ["Ge", 0.0, 0.5, 0.2612], ["Ge", 0.25, 0.75, 0.2612], ["Ge", 0.5, 0.0, 0.2612], ["Ge", 0.75, 0.25, 0.2612], ["Ge", 0.5, 0.5, 0.2612], ["Ge", 0.75, 0.75, 0.2612], ["Ge", 0.125, 0.375, 0.2177], ["Ge", 0.375, 0.125, 0.2177], ["Ge", 0.125, 0.875, 0.2177], ["Ge", 0.375, 0.625, 0.2177], ["Ge", 0.625, 0.375, 0.2177], ["Ge", 0.875, 0.125, 0.2177], ["Ge", 0.625, 0.875, 0.2177], ["Ge", 0.875, 0.625, 0.2177], ["Ge", 0.0, 0.25, 0.1741], ["Ge", 0.25, 0.0, 0.1741], ["Ge", 0.0, 0.75, 0.1741], ["Ge", 0.25, 0.5, 0.1741], ["Ge", 0.5, 0.25, 0.1741], ["Ge", 0.75, 0.0, 0.1741], ["Ge", 0.5, 0.75, 0.1741], ["Ge", 0.75, 0.5, 0.1741], ["Ge", 0.125, 0.125, 0.1306], ["Ge", 0.375, 0.375, 0.1306], ["Ge", 0.125, 0.625, 0.1306], ["Ge", 0.375, 0.875, 0.1306], ["Ge", 0.625, 0.125, 0.1306], ["Ge", 0.875, 0.375, 0.1306], ["Ge", 0.625, 0.625, 0.1306], ["Ge", 0.875, 0.875, 0.1306], ["Ge", 0.9947, 0.9976, 0.0895], ["Ge", 0.2608, 0.2477, 0.0867], ["Ge", 0.0055, 0.4924, 0.0907], ["Ge", 0.2617, 0.7464, 0.0846], ["Ge", 0.4928, 0.0049, 0.0857], ["Ge", 0.7451, 0.2563, 0.0832], ["Ge", 0.5039, 0.4973, 0.0827], ["Ge", 0.7533, 0.7495, 0.0894], ["Ge", 0.1349, 0.3775, 0.0478], ["Ge", 0.371, 0.1251, 0.0356], ["Ge", 0.1237, 0.8744, 0.0481], ["Ge", 0.3912, 0.6258, 0.0352], ["Ge", 0.6233, 0.3794, 0.0316], ["Ge", 0.8682, 0.1165, 0.0451], ["Ge", 0.6266, 0.8771, 0.0496], ["Ge", 0.8745, 0.6107, 0.0515], ["Ge", 0.0378, 0.2121, 0.0156], ["Ge", 0.1823, 0.0474, 0.008], ["Ge", 0.0167, 0.7163, 0.0124], ["Ge", 0.2335, 0.5107, 0.9981], ["Ge", 0.5065, 0.2299, 0.9836], ["Ge", 0.7245, 0.0058, 0.0006], ["Ge", 0.5621, 0.7411, 0.9974], ["Ge", 0.7578, 0.5335, 0.9951], ["Si", 0.526, 0.3874, 0.7836], ["Si", 0.8136, 0.393, 0.9201], ["Si", 0.4755, 0.5184, 0.5898], ["Si", 0.271, 0.1675, 0.5281], ["Si", 0.6128, 0.4958, 0.8615], ["O", 0.5946, 0.0403, 0.5578], ["O", 0.2, 0.1949, 0.712], ["N", 0.7046, 0.6808, 0.979], ["N", 0.5468, 0.3763, 0.8379], ["Si", 0.5299, 0.0588, 0.6899], ["O", 0.6001, 0.6779, 0.6893], ["O", 0.3051, 0.4075, 0.9627], ["O", 0.8031, 0.3026, 0.5583], ["Si", 0.0203, 0.1293, 0.527], ["Si", 0.0762, 0.6966, 0.9385], ["O", 0.7255, 0.4512, 0.8874], ["O", 0.8504, 0.4537, 0.5001], ["N", 0.3991, 0.8072, 0.6987], ["Si", 0.0274, 0.9737, 0.8603], ["Si", 0.0446, 0.2941, 0.9235], ["O", 0.1786, 0.795, 0.9322], ["O", 0.406, 0.4174, 0.6133], ["Si", 0.0258, 0.7703, 0.7179], ["O", 0.4163, 0.1267, 0.7077], ["N", 0.4659, 0.1484, 0.8501], ["Si", 0.5471, 0.794, 0.7146], ["O", 0.2536, 0.4278, 0.6981], ["Si", 0.434, 0.3475, 0.5209], ["O", 0.1595, 0.9636, 0.878], ["Si", 0.8502, 0.314, 0.5116], ["N", 0.1713, 0.3999, 0.765], ["O", 0.7579, 0.8223, 0.8231], ["Si", 0.8627, 0.1704, 0.8755], ["O", 0.6585, 0.6357, 0.5366], ["Si", 0.2075, 0.9317, 0.9228], ["O", 0.7767, 0.9449, 0.7575], ["O", 0.9323, 0.1131, 0.5663], ["O", 0.8818, 0.6755, 0.528], ["O", 0.5862, 0.9359, 0.7112], ["O", 0.803, 0.3112, 0.721], ["Si", 0.2901, 0.7555, 0.7295], ["Si", 0.7499, 0.0895, 0.6549], ["Si", 0.9117, 0.3998, 0.7276], ["Si", 0.6449, 0.63, 0.7824], ["O", 0.844, 0.0261, 0.6844], ["O", 0.2735, 0.5639, 0.8872], ["Si", 0.2933, 0.1389, 0.6787], ["O", 0.0087, 0.0346, 0.4904], ["Si", 0.9455, 0.5505, 0.5181], ["O", 0.0097, 0.4982, 0.5574], ["O", 0.5988, 0.2967, 0.7534], ["Si", 0.516, 0.0944, 0.5213], ["O", 0.8925, 0.8785, 0.4473], ["O", 0.2934, 0.8175, 0.7762], ["O", 0.1648, 0.7697, 0.707], ["Si", 0.6827, 0.8797, 0.7867], ["N", 0.4535, 0.6447, 0.4872], ["Si", 0.8495, 0.7602, 0.8555], ["O", 0.1164, 0.4214, 0.9205], ["Si", 0.8841, 0.2298, 0.5906], ["N", 0.9527, 0.7525, 0.9621], ["O", 0.9854, 0.3157, 0.607], ["Si", 0.2943, 0.47, 0.7454], ["O", 0.7444, 0.8527, 0.5556], ["O", 0.9578, 0.0711, 0.8891], ["O", 0.8928, 0.5199, 0.7037], ["O", 0.1738, 0.2261, 0.9195], ["Si", 0.3729, 0.7705, 0.491], ["O", 0.5394, 0.9303, 0.8824], ["N", 0.5993, 0.5027, 0.4572], ["O", 0.0003, 0.685, 0.7569], ["O", 0.9301, 0.1172, 0.7515], ["N", 0.9402, 0.4532, 0.7773], ["O", 0.5823, 0.5524, 0.6194], ["O", 0.4751, 0.9915, 0.6493], ["Si", 0.4165, 0.7826, 0.5827], ["Si", 0.2474, 0.3547, 0.9198], ["O", 0.4046, 0.6416, 0.584], ["Si", 0.3606, 0.9073, 0.6588], ["O", 0.5721, 0.5174, 0.7673], ["O", 0.963, 0.8498, 0.8605], ["O", 0.1447, 0.0112, 0.9573], ["Si", 0.0636, 0.3937, 0.7997], ["N", 0.3047, 0.6177, 0.7525], ["Si", 0.049, 0.4416, 0.6008], ["O", 0.0986, 0.46, 0.8417], ["O", 0.0059, 0.5379, 0.634], ["O", 0.745, 0.2987, 0.9493], ["N", 0.5963, 0.7676, 0.765], ["O", 0.2334, 0.1911, 0.4799], ["N", 0.5273, 0.2541, 0.9241], ["Si", 0.5347, 0.0284, 0.8468], ["O", 0.9895, 0.2605, 0.9675], ["N", 0.6265, 0.1113, 0.9746], ["O", 0.7782, 0.602, 0.6456], ["N", 0.3764, 0.39, 0.4712], ["O", 0.5266, 0.8499, 0.9604], ["O", 0.3474, 0.9562, 0.9263], ["O", 0.3431, 0.3408, 0.8841], ["O", 0.7774, 0.6237, 0.7644], ["Si", 0.1608, 0.3291, 0.7172], ["O", 0.5109, 0.5475, 0.8925], ["N", 0.1213, 0.6162, 0.9818], ["N", 0.7855, 0.7365, 0.8997], ["O", 0.5963, 0.9809, 0.8065], ["Si", 0.5694, 0.5649, 0.507], ["N", 0.3231, 0.2919, 0.5512], ["O", 0.8096, 0.1939, 0.6297], ["O", 0.0447, 0.5645, 0.4833], ["O", 0.177, 0.6705, 0.8262], ["O", 0.034, 0.0266, 0.8147], ["Si", 0.2989, 0.3253, 0.6042], ["O", 0.566, 0.0317, 0.48], ["Si", 0.9079, 0.6036, 0.7826], ["O", 0.0225, 0.3341, 0.7064], ["O", 0.9063, 0.6463, 0.83], ["N", 0.2962, 0.2135, 0.6357], ["Si", 0.1464, 0.5788, 0.8628], ["O", 0.8555, 0.4892, 0.9542], ["O", 0.4055, 0.8679, 0.4557], ["Si", 0.6641, 0.3032, 0.7089], ["Si", 0.9099, 0.5977, 0.6633], ["Si", 0.9644, 0.141, 0.7983], ["Si", 0.2953, 0.6895, 0.7991], ["O", 0.7131, 0.7676, 0.4793], ["Si", 0.6484, 0.563, 0.6625], ["Si", 0.4005, 0.6263, 0.8782], ["O", 0.2367, 0.7389, 0.4795], ["O", 0.6506, 0.6037, 0.8319], ["O", 0.1499, 0.1202, 0.5474], ["N", 0.9166, 0.303, 0.8948], ["Si", 0.648, 0.9285, 0.5829], ["O", 0.3823, 0.824, 0.5366], ["N", 0.3892, 0.3786, 0.7667], ["O", 0.9887, 0.9027, 0.7289], ["O", 0.7793, 0.9102, 0.9627], ["O", 0.7315, 0.136, 0.8932], ["O", 0.9851, 0.261, 0.5094], ["Si", 0.4586, 0.8706, 0.9178], ["O", 0.64, 0.4314, 0.6849], ["N", 0.642, 0.1614, 0.684], ["O", 0.4067, 0.7464, 0.9035], ["O", 0.8466, 0.1627, 0.8263], ["O", 0.7062, 0.9857, 0.6237], ["O", 0.7695, 0.2342, 0.4829], ["O", 0.1859, 0.4166, 0.6038], ["O", 0.5264, 0.2363, 0.514], ["O", 0.9545, 0.7262, 0.6777], ["O", 0.5483, 0.8303, 0.5925], ["Si", 0.8831, 0.9964, 0.7303], ["Si", 0.8054, 0.7727, 0.9473], ["Si", 0.4694, 0.2782, 0.8728], ["N", 0.5097, 0.4641, 0.5409], ["Si", 0.663, 0.1921, 0.932], ["O", 0.0551, 0.6323, 0.8955], ["O", 0.3294, 0.8377, 0.6169], ["O", 0.376, 0.0692, 0.5281], ["Si", 0.7538, 0.7389, 0.5259], ["O", 0.4042, 0.659, 0.8296], ["O", 0.2575, 0.9971, 0.6729], ["O", 0.0442, 0.2545, 0.8075]]}, "structure_after_r2scan": {"lattice_angstrom": [[11.361, 0.0, 0.0], [0.0, 11.361, 0.0], [0.0, 0.0, 32.621]], "sites_fractional": [["Ge", 0.9846, 0.9871, 0.4385], ["Ge", 0.2784, 0.2758, 0.4395], ["Ge", 0.0497, 0.5567, 0.4281], ["Ge", 0.1982, 0.7145, 0.4252], ["Ge", 0.4868, 0.978, 0.4323], ["Ge", 0.7455, 0.2394, 0.4278], ["Ge", 0.4248, 0.52, 0.4458], ["Ge", 0.7719, 0.7794, 0.4302], ["Ge", 0.1294, 0.3776, 0.396], ["Ge", 0.3774, 0.1309, 0.394], ["Ge", 0.1264, 0.8886, 0.3919], ["Ge", 0.3583, 0.6247, 0.3861], ["Ge", 0.6349, 0.4066, 0.4075], ["Ge", 0.8796, 0.1185, 0.3905], ["Ge", 0.6252, 0.8769, 0.3887], ["Ge", 0.8778, 0.6291, 0.3917], ["Ge", 0.0043, 0.254, 0.3497], ["Ge", 0.2548, 0.0076, 0.3485], ["Ge", 0.0008, 0.758, 0.3481], ["Ge", 0.2436, 0.4912, 0.3454], ["Ge", 0.5075, 0.2594, 0.3531], ["Ge", 0.7497, 0.9998, 0.3461], ["Ge", 0.5, 0.7476, 0.3479], ["Ge", 0.7519, 0.5034, 0.3502], ["Ge", 0.125, 0.125, 0.3047], ["Ge", 0.375, 0.375, 0.3047], ["Ge", 0.125, 0.625, 0.3047], ["Ge", 0.375, 0.875, 0.3047], ["Ge", 0.625, 0.125, 0.3047], ["Ge", 0.875, 0.375, 0.3047], ["Ge", 0.625, 0.625, 0.3047], ["Ge", 0.875, 0.875, 0.3047], ["Ge", 0.0, 0.0, 0.2612], ["Ge", 0.25, 0.25, 0.2612], ["Ge", 0.0, 0.5, 0.2612], ["Ge", 0.25, 0.75, 0.2612], ["Ge", 0.5, 0.0, 0.2612], ["Ge", 0.75, 0.25, 0.2612], ["Ge", 0.5, 0.5, 0.2612], ["Ge", 0.75, 0.75, 0.2612], ["Ge", 0.125, 0.375, 0.2177], ["Ge", 0.375, 0.125, 0.2177], ["Ge", 0.125, 0.875, 0.2177], ["Ge", 0.375, 0.625, 0.2177], ["Ge", 0.625, 0.375, 0.2177], ["Ge", 0.875, 0.125, 0.2177], ["Ge", 0.625, 0.875, 0.2177], ["Ge", 0.875, 0.625, 0.2177], ["Ge", 0.0, 0.25, 0.1741], ["Ge", 0.25, 0.0, 0.1741], ["Ge", 0.0, 0.75, 0.1741], ["Ge", 0.25, 0.5, 0.1741], ["Ge", 0.5, 0.25, 0.1741], ["Ge", 0.75, 0.0, 0.1741], ["Ge", 0.5, 0.75, 0.1741], ["Ge", 0.75, 0.5, 0.1741], ["Ge", 0.125, 0.125, 0.1306], ["Ge", 0.375, 0.375, 0.1306], ["Ge", 0.125, 0.625, 0.1306], ["Ge", 0.375, 0.875, 0.1306], ["Ge", 0.625, 0.125, 0.1306], ["Ge", 0.875, 0.375, 0.1306], ["Ge", 0.625, 0.625, 0.1306], ["Ge", 0.875, 0.875, 0.1306], ["Ge", 0.9953, 0.9958, 0.0889], ["Ge", 0.2596, 0.2476, 0.0868], ["Ge", 0.0049, 0.4925, 0.0906], ["Ge", 0.261, 0.7462, 0.0843], ["Ge", 0.4936, 0.0035, 0.0858], ["Ge", 0.745, 0.2534, 0.0831], ["Ge", 0.5031, 0.496, 0.0825], ["Ge", 0.7524, 0.7488, 0.0892], ["Ge", 0.1316, 0.3747, 0.0475], ["Ge", 0.366, 0.1204, 0.0358], ["Ge", 0.1208, 0.8696, 0.0467], ["Ge", 0.3869, 0.6215, 0.0348], ["Ge", 0.6212, 0.3748, 0.0312], ["Ge", 0.8651, 0.1122, 0.044], ["Ge", 0.6242, 0.8742, 0.0486], ["Ge", 0.8724, 0.6084, 0.0507], ["Ge", 0.0332, 0.2105, 0.0152], ["Ge", 0.1767, 0.0435, 0.0073], ["Ge", 0.0122, 0.7125, 0.0108], ["Ge", 0.2285, 0.5063, 0.9977], ["Ge", 0.5024, 0.2219, 0.9834], ["Ge", 0.7208, 1.0, 0.999], ["Ge", 0.5574, 0.7373, 0.9971], ["Ge", 0.7546, 0.5294, 0.9944], ["Si", 0.5151, 0.3763, 0.782], ["Si", 0.8032, 0.3856, 0.9184], ["Si", 0.4701, 0.5087, 0.587], ["Si", 0.2657, 0.1554, 0.5246], ["Si", 0.6022, 0.4865, 0.8594], ["O", 0.5917, 0.0214, 0.5508], ["O", 0.1919, 0.1834, 0.7093], ["N", 0.6985, 0.6753, 0.9777], ["N", 0.5329, 0.3688, 0.8359], ["Si", 0.5206, 0.0471, 0.6875], ["O", 0.5888, 0.666, 0.686], ["O", 0.2964, 0.4024, 0.9614], ["O", 0.7973, 0.2903, 0.557], ["Si", 0.0154, 0.1179, 0.527], ["Si", 0.0693, 0.6879, 0.9371], ["O", 0.7152, 0.44, 0.8847], ["O", 0.8493, 0.4448, 0.4985], ["N", 0.3887, 0.7975, 0.6961], ["Si", 0.0178, 0.9643, 0.8593], ["Si", 0.0352, 0.2911, 0.9234], ["O", 0.1713, 0.7876, 0.9319], ["O", 0.3993, 0.4072, 0.6099], ["Si", 0.0141, 0.7608, 0.7171], ["O", 0.4063, 0.1149, 0.7049], ["N", 0.4536, 0.1431, 0.846], ["Si", 0.5371, 0.7821, 0.7118], ["O", 0.2388, 0.4182, 0.6957], ["Si", 0.429, 0.338, 0.5189], ["O", 0.149, 0.9535, 0.8775], ["Si", 0.8495, 0.3073, 0.5115], ["N", 0.1653, 0.3879, 0.7635], ["O", 0.7466, 0.8114, 0.8206], ["Si", 0.8551, 0.163, 0.8745], ["O", 0.6592, 0.6235, 0.5314], ["Si", 0.1985, 0.9242, 0.9225], ["O", 0.7606, 0.9399, 0.7563], ["O", 0.9297, 0.1049, 0.5668], ["O", 0.8794, 0.67, 0.5223], ["O", 0.5772, 0.9234, 0.7076], ["O", 0.7919, 0.3013, 0.7198], ["Si", 0.279, 0.7487, 0.7272], ["Si", 0.7412, 0.0808, 0.6537], ["Si", 0.9023, 0.3871, 0.7267], ["Si", 0.6349, 0.6179, 0.7797], ["O", 0.8329, 0.0141, 0.6831], ["O", 0.2669, 0.5585, 0.8851], ["Si", 0.2842, 0.1272, 0.6761], ["O", 0.9936, 0.0225, 0.491], ["Si", 0.9432, 0.5436, 0.5159], ["O", 0.0015, 0.4935, 0.5565], ["O", 0.5872, 0.2852, 0.7517], ["Si", 0.5154, 0.0887, 0.5165], ["O", 0.902, 0.8572, 0.4414], ["O", 0.2857, 0.8092, 0.7739], ["O", 0.1528, 0.7646, 0.7056], ["Si", 0.6691, 0.8692, 0.785], ["N", 0.4492, 0.6378, 0.4849], ["Si", 0.8392, 0.7514, 0.8532], ["O", 0.1085, 0.4168, 0.9183], ["Si", 0.8786, 0.2212, 0.5906], ["N", 0.9447, 0.743, 0.9601], ["O", 0.9776, 0.3109, 0.6059], ["Si", 0.2821, 0.4638, 0.7421], ["O", 0.7423, 0.8383, 0.5565], ["O", 0.9478, 0.0613, 0.8878], ["O", 0.8889, 0.5064, 0.702], ["O", 0.163, 0.2203, 0.9201], ["Si", 0.37, 0.7639, 0.4893], ["O", 0.5314, 0.93, 0.8821], ["N", 0.589, 0.4938, 0.4526], ["O", 0.9913, 0.6725, 0.7554], ["O", 0.9197, 0.1069, 0.7505], ["N", 0.9329, 0.4424, 0.776], ["O", 0.5784, 0.5392, 0.6162], ["O", 0.4649, 0.9826, 0.6464], ["Si", 0.4106, 0.7734, 0.5806], ["Si", 0.2382, 0.3478, 0.9193], ["O", 0.4002, 0.6322, 0.5813], ["Si", 0.3514, 0.8969, 0.6561], ["O", 0.5603, 0.5059, 0.7646], ["O", 0.952, 0.841, 0.8578], ["O", 0.1371, 0.0052, 0.9568], ["Si", 0.056, 0.3836, 0.7987], ["N", 0.293, 0.6101, 0.7495], ["Si", 0.0424, 0.436, 0.5995], ["O", 0.0931, 0.4526, 0.8398], ["O", 0.0018, 0.5315, 0.6332], ["O", 0.7337, 0.2924, 0.9474], ["N", 0.5871, 0.7558, 0.762], ["O", 0.2204, 0.1811, 0.4774], ["N", 0.5166, 0.2416, 0.9223], ["Si", 0.5219, 0.022, 0.8448], ["O", 0.9807, 0.2633, 0.9679], ["N", 0.6205, 0.1031, 0.9731], ["O", 0.7712, 0.5876, 0.6443], ["N", 0.3699, 0.3792, 0.4695], ["O", 0.5181, 0.8407, 0.9586], ["O", 0.3383, 0.9491, 0.9253], ["O", 0.3319, 0.3323, 0.8829], ["O", 0.7676, 0.6091, 0.7618], ["Si", 0.1512, 0.3162, 0.7157], ["O", 0.5028, 0.5421, 0.8904], ["N", 0.1142, 0.609, 0.9804], ["N", 0.7748, 0.7333, 0.898], ["O", 0.5792, 0.9672, 0.8048], ["Si", 0.564, 0.555, 0.5037], ["N", 0.3166, 0.2795, 0.5484], ["O", 0.8039, 0.1862, 0.6296], ["O", 0.0455, 0.5522, 0.482], ["O", 0.1686, 0.6621, 0.8236], ["O", 0.0259, 0.0173, 0.8135], ["Si", 0.2914, 0.3164, 0.6009], ["O", 0.5671, 0.0452, 0.4722], ["Si", 0.8978, 0.5923, 0.781], ["O", 0.0125, 0.3178, 0.7066], ["O", 0.8941, 0.6362, 0.8282], ["N", 0.2855, 0.2053, 0.6332], ["Si", 0.1398, 0.572, 0.8611], ["O", 0.8452, 0.4842, 0.9515], ["O", 0.406, 0.8624, 0.4549], ["Si", 0.6534, 0.2921, 0.7074], ["Si", 0.9024, 0.5871, 0.6624], ["Si", 0.9567, 0.1314, 0.797], ["Si", 0.2866, 0.681, 0.7966], ["O", 0.7084, 0.7793, 0.4792], ["Si", 0.64, 0.5504, 0.6602], ["Si", 0.3931, 0.6213, 0.8755], ["O", 0.2338, 0.733, 0.4777], ["O", 0.6419, 0.5925, 0.8291], ["O", 0.1474, 0.104, 0.545], ["N", 0.9085, 0.2954, 0.894], ["Si", 0.6423, 0.9177, 0.5806], ["O", 0.3779, 0.8173, 0.5348], ["N", 0.3787, 0.3726, 0.7627], ["O", 0.9732, 0.891, 0.7291], ["O", 0.7725, 0.9043, 0.9604], ["O", 0.7231, 0.1302, 0.8914], ["O", 0.9822, 0.2504, 0.5092], ["Si", 0.4503, 0.8653, 0.9165], ["O", 0.6291, 0.4194, 0.6827], ["N", 0.6317, 0.1509, 0.682], ["O", 0.399, 0.7445, 0.8987], ["O", 0.8404, 0.1565, 0.8252], ["O", 0.6966, 0.9819, 0.6206], ["O", 0.7688, 0.2316, 0.4802], ["O", 0.1791, 0.408, 0.6003], ["O", 0.526, 0.2312, 0.5142], ["O", 0.9429, 0.7165, 0.6769], ["O", 0.5423, 0.8203, 0.5907], ["Si", 0.8699, 0.987, 0.7296], ["Si", 0.7978, 0.7659, 0.9462], ["Si", 0.4579, 0.2685, 0.8718], ["N", 0.5033, 0.4564, 0.538], ["Si", 0.6535, 0.1839, 0.9303], ["O", 0.0483, 0.6277, 0.8932], ["O", 0.3211, 0.8269, 0.6143], ["O", 0.3746, 0.0616, 0.5212], ["Si", 0.7507, 0.7319, 0.5238], ["O", 0.3963, 0.6486, 0.8264], ["O", 0.2473, 0.9871, 0.6689], ["O", 0.039, 0.244, 0.8051]]}, "definitions": "The barrier for holes is the channel's valence edge less the insulator's, and that for electrons is the insulator's conduction edge less the channel's. By our own rule, the glass's valence edge passes over one filled level for every 20 anions, which in oxides usually puts it 0.2 to 0.7 eV under the highest, and with nitrogen can put it further. Its conduction edge passes over up to as many empty levels that are spread over fewer than ten atoms.", "notes_on_the_results": {"why_null": "Most of this design's stacks have no gap, so charge can cross their interfaces and pin the line-up. The mean barriers are left null, as are those of each stack with no gap."}, "run_times": ["r²SCAN and HSE06 on the channel's crystal in our DFT code (8 atoms): 44 s on 16 vCPUs (Intel Xeon).", "melt, quench and vibrations of the glass with PET-MAD, 6 runs (121 atoms): 1,526 to 1,768 s each on 4 vCPUs (Intel Xeon).", "r²SCAN relaxation of the glass in our DFT code, 6 runs (121 atoms): 119 to 493 s each on 16 vCPUs (AMD EPYC, Intel Xeon).", "levels of the glass in our DFT code, once with HSE06 and twice with dielectric-dependent PBE0, 6 runs (121 atoms): 172 to 542 s each on 16 vCPUs (AMD EPYC, Intel Xeon).", "melt and quench of the insulator on the channel with PET-MAD, 10 runs (249 atoms): 1,104 to 3,005 s each on 16 vCPUs (AMD EPYC, Intel Xeon).", "r²SCAN relaxation of the stack in our DFT code, 10 runs (249 atoms): 272 to 632 s each on 16 vCPUs (AMD EPYC, Intel Xeon)."]}